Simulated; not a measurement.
{"formula": "YbS", "space_group": "Fm-3m", "property": "the elastic constants, and the bulk, shear and Young's moduli, in HSE06", "method": {"name": "small strains in HSE06, starting from the crystal as relaxed in HSE06", "program": "dft", "run_in": "HSE06", "as_run": ["The DFT code strained the relaxed crystal in HSE06. Its stresses aren't corrected for its coarse k-mesh, since r²SCAN may not hold this insulator's state."], "in_general": "The crystal is relaxed in HSE06, with D3 dispersion if its ground state is in HSE06+D3 or has layers, chains or molecules, and strained slightly along each independent direction, in its magnetic order. Each cell's atoms are relaxed on a coarse k-mesh, and r²SCAN's change of stress on a fine one corrects for that, except in magnetic, correlated or nearly gapless insulators. The moduli are Hill's means at 0 K. The DFT code relaxes the crystal and each strained cell's atoms, and gives the stresses. Our own scripts combine them and fit the constants."}, "notes": ["The DFT code strained the relaxed crystal in HSE06. Its stresses aren't corrected for its coarse k-mesh, since r²SCAN may not hold this insulator's state."], "values": {"bulk_modulus_in_HSE06_in_GPa": 58, "shear_modulus_in_HSE06_in_GPa": 45, "Young's_modulus_in_HSE06_in_GPa": 107}, "structure": {"cell": {"a": 5.708}, "sites": [["Yb", "4a", 0, 0, 0], ["S", "4b", 0.5, 0.5, 0.5]], "relaxed_in": "HSE06", "starting_structure": "a measured one from the Crystallography Open Database"}, "notes_on_the_results": {"notes": ["Elastic constants in GPa (atoms relaxed under strains of about 1%): C₁₁ = 140, C₁₂ = 16.5, C₄₄ = 36.0.", "A polycrystal, by Hill's mean: bulk modulus 57.8 GPa, shear modulus 44.8 GPa, Young's modulus 107 GPa, Poisson's ratio 0.19."]}, "run_times": {"this_calculation": ["HSE06 relaxation in a fixed cell for the elastic constants, 3 runs (2 atoms, 1,024 k-points, 1 step): 39 s to 3.8 min each on 16 vCPUs (Intel Xeon), summing to 6.8 min."]}}